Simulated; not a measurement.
{"formula": "Rb4NiF6", "space_group": "R-3c", "property": "magnetic ordering temperature, exchange couplings and magnons", "method": {"name": "r²SCAN+U (U = 2.4 eV on Ni) fit to collinear orders' energies, with a classical Monte Carlo", "program": "The DFT code and UppASD 6.0.2", "known_error": "On oxides and fluorides with a U it was mostly too low, and came within a quarter of the measured ordering temperature for 7 of 9 in our first test but only 1 of 11 in a second, where it gave 0.1 to 2 times the measured one, and it was far too high for a ferromagnetic iodide."}, "notes": ["These values belong to the calculated collinear order, which may well not be the real one, and another order would have others.", "The couplings are from the energies of collinear orders, with the relaxed crystal held. 10 runs were made, in cells of up to 44 atoms. The k-meshes have 12 to 27 points.", "The remaining notes are on the crystal's structure and ground state.", "In our tests on five chlorides and bromides, the gap in r²SCAN with a U was up to 1.5 eV too narrow. We have tested no fluoride, whose gap may be several eV too narrow.", "r²SCAN+U can choose the wrong magnetic order, or give one to a crystal that really has none."], "caution": "The crystal's structure or ground state is in some doubt; see the notes after the results.", "values": {"curie_temperature_K": null}, "structure": {"cell": {"a": 10.398, "c": 13.215}, "sites": [["Rb", "6a", 0, 0, 0.25], ["Rb", "18e", 0.3649, 0, 0.25], ["Ni", "6b", 0, 0, 0], ["F", "36f", 0.0195, 0.1696, 0.4106]], "relaxed_in": "r²SCAN+U (U = 2.4 eV on Ni)", "starting_structure": "a calculated one from the Alexandria database"}, "ground_state": {"method": "r²SCAN+U", "program": "dft", "energy_above_hull_meV_per_atom": 16, "magnetic_order": "ferromagnetic", "kind_of_order_is_decided_in_this_method": false}, "notes_on_the_results": {"notes": ["They are fitted to E = −Σ J e·e over pairs of unit vectors, so a positive J favours parallel spins. There are 3 couplings, out to 7.4 Å, which take in those of longer bonds. The fit misses the energies by 0.00 meV per spin, where those energies span 0.01 meV per spin. The spins are Ni 2.0 μB, by the orders' net moments.", "No coupling reaches 0.01 meV, so its spins are as good as free, and there are no values.", "The remaining notes are on the crystal's structure and ground state.", "The magnetic order is undecided, since the lowest states are too close to rank with confidence.", "The gap depends on the order: in r²SCAN+U and on the same k-points, another state, with opposed spins and no net moment, has a gap that is 0.06 eV wider."]}, "run_times": {"this_property": ["r²SCAN+U single point, 2 runs (22 atoms, 3×3×3 k-mesh, spin-polarised): 9 s each on 4 vCPUs (AMD EPYC).", "r²SCAN+U single point, 8 runs (44 atoms, spin-polarised): from 10 s (12 k-points) to 29 s (16 k-points) on 16 vCPUs, summing to 3.1 min.", "Together these used 51 vCPU-minutes."]}}